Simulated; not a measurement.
{"subject": "A step of wet etching: the Si–Si bond of Si(SiH₃)F₂–SiH₃, attacked in water by OH⁻, with 2 further water molecules", "context": "The cluster is a free molecule that stands for one site of silicon, with no lattice to hold it. The etchant is met in TMAH, KOH and ammonia baths. Clusters and etchants are crossed systematically, so this needn't be a workable etch, and one step's rate isn't a film's etch rate.", "cluster_smiles": "F[Si:1](F)([SiH3])[SiH3:2]", "etchant_smiles": "[OH-:3]", "numbered_atoms": "1 is the centre, 2 leaves it, and 3 or an atom like it attacks. Protons on N, O, S and halogens are free to move, so the names are of the starting forms.", "total_charge": -1, "method": {"search": "A learned potential (OrbMol-v2), with a correction for the solvent that we fitted to DFT, searched at random for the complexes, intermediates and saddles, with protons passing directly or by way of the other molecules. It kept only paths on which the named etchant breaks the named bond, though a water may bind the centre too, and which leave the cluster's other bonds whole. So an attack by another of the molecules, on another bond or on a capping group may be faster. Most of that search ran on a quicker network that we taught to copy the potential, which then refined the lowest. All structures are closed shells, so no path by way of radicals, or of the solid's own electrons and holes, was searched.", "structures_and_vibrations": "B3LYP-D4 in PySCF, in a C-PCM continuum of water with SMD's radii (but at least 2 Å for metals), then converged the lowest candidates, followed each saddle downhill to both its ends by relaxations in short steps, and gave the vibrations, by differences of its forces. Its basis is def2-SVP on H to F, and def2-TZVP on heavier atoms without the main groups' f functions, with diffuse functions on N, chalcogens and halogens. Every structure, vibration and energy here is from DFT or beyond. ", "energies": "Final energies are single points by PySCF, in the def2-TZVPD basis with density fitting, in SMD's continuum of water at 25 °C, with SMD18's radii for Br and I and at least 2 Å for each metal. Elements past Kr have def2's scalar-relativistic core potentials, and there is no other relativity, no spin–orbit coupling and no counterpoise correction. The second continuum is C-PCM, with 1.2 times the van der Waals radii (1.32 Å for H, and at least 2.4 Å for metals) and no surface tensions. The values in a vacuum are on the same structures. There most ions with two or more negative charges don't bind their last electrons, which only the basis holds in. CCSD(T) is a composite estimate of its basis limit in a vacuum, with ωB97M-V's solvation energy added: Hartree–Fock in quadruple zeta, MP2's correlation extrapolated from triple and quadruple zeta (both by PySCF), and Psi4's DLPNO-CCSD(T) less its local MP2 in triple zeta, with its normal cut-offs, but for a tight one on pairs and looser ones on triples. The bases are jun-cc-pV(n+d)Z for H, B to F and Al to Cl, cc-pwCVnZ for the d block, and aug-cc-pwCVnZ less its highest diffuse shell for the heavier p block, with core potentials from Cu on. The d block's outer cores and the heavier p block's d shells are correlated, and other cores are frozen. On 14 small reactions of ours, the local approximation was 0.014 eV (0.6% of their mean size) from canonical CCSD(T) on average, and at most 0.04 eV (3%), and bound every complex a little too weakly.", "charges_and_bond_orders": "Charges, Wiberg's bond orders (both in intrinsic atomic orbitals) and frontier levels are ωB97M-V's in SMD. Atoms are numbered by their lines in that point's own structure, and angles are in degrees.", "free_energies": "A free energy adds to each method's energy the zero-point and thermal terms of a rigid rotor and harmonic oscillator, with Grimme's free-rotor entropy for soft modes, at 1 mol/L. Each state is the lowest arrangement that was found for it, with no symmetry number or entropy of conformers, so values are for one bond. Changes of conformer and of hydrogen bonds, the moves of protons away from an intermediate's centre or within the reactants' and products' complexes, and a metal's uptake of water are all taken to be fast.", "barriers_and_rates": "The barrier is the largest rise in free energy along the path, from the separate reactants, their complex, or any intermediate that is reached before that rise's top. B3LYP-D4, with estimated thermal terms, judges which minima off the path are so reached. But where such a minimum seemed deep enough to raise the barrier, and its way in lay within about 30 kJ/mol of that top, ωB97M-V at 25 °C settles it for all methods. Every method's barrier is along the path that is lowest by ωB97M-V, which needn't be its own lowest. Rates are Eyring's, with no tunnelling or recrossing. The continuum is that of pure water at 25 °C at every temperature, which is a rough stand-in for a hot or concentrated bath, and its own entropy is counted in the energy. Bringing molecules together costs a gas's entropy here, so a barrier from the separate reactants probably grows too fast with temperature, by roughly 15 kJ/mol in 100 K, and these rates give no reliable activation energy."}, "known_errors": "These calculations missed their check against measurements, in every method. On 31 measured rates of molecules in water, ωB97M-V's barriers are 13 kJ/mol (17%) off on average, which is over a hundredfold in rate. It orders 49 of 53 clearly different pairs of molecules' rates rightly, but its differences are about as far off as the measured ones are large. Against 19 etch rates of Si, Ge and their compounds, each taken as one site's barrier, it's 27 kJ/mol (30%) off, and orders only 16 of 21 clear pairs rightly, so it doesn't predict selectivities. Its 22 activation energies are 30 kJ/mol (51%) too low on average. No molecule tested an oxidation, fluoride's attack on Si, or any bond of Si or Ge but Si–O, and nothing tested HfO₂, ZrO₂, a low-k film or any III–V compound but AlN. For Si–Si and Si–H bonds, ωB97M-V's barriers are 4 kJ/mol (5%) off on average against five etch rates of silicon, in baths with no oxidant. Water's own path also runs in such a bath, so a barrier above water's doesn't mean that this etchant slows the step. In our own tests, three new searches in place of the one, with an earlier and less thorough way of following them up, moved 102 barriers by 4 kJ/mol (6%) on average, 13 of them by over 10, and by at most 26. Converging and vibrating the structures again in a triple-zeta basis on every atom moved 21 smaller cases' barriers by 1.2 kJ/mol (1.4%) on average, and by at most 4. The forces leave out the grid's response. Adding it, on a finer grid, moved 34 structures' free energies by 0.3 kJ/mol on average (0.4% of a typical barrier), and by at most 3.", "separate_reactants": {"about": "The zero of every level is the cluster alone at 1 mol/L, and the etchant together with its waters at 1 mol/L, each in the continuum.", "cluster": {"centre": "Si2", "centre's_charge": 1.17, "centre's_neighbours": [{"atoms": "Si2–Si5", "group": "SiH₃, which leaves", "length_ang": 2.356, "bond_order": 0.94, "charge": 0.35}, {"atoms": "Si2–F1", "group": "F", "length_ang": 1.63, "bond_order": 0.62, "charge": -0.58, "hydrogen_bonds_accepted": 0, "angle_from_the_leaving_atom": 108}, {"atoms": "Si2–F3", "group": "F", "length_ang": 1.63, "bond_order": 0.62, "charge": -0.58, "hydrogen_bonds_accepted": 0, "angle_from_the_leaving_atom": 108}, {"atoms": "Si2–Si4", "group": "SiH₃", "length_ang": 2.356, "bond_order": 0.94, "charge": 0.35, "angle_from_the_leaving_atom": 120}], "highest_filled_eV": -9.652, "lowest_empty_eV": 0.825}, "etchant_with_its_waters": {"molecules": "OH⁻ + 2 H₂O", "highest_filled_eV": -9.597}}, "mechanism": "associative: the centre takes a new group, and the bond breaks afterwards", "lowest_path_found": [{"point": "the reactants' complex", "molecules": "Si₃H₆F₂ + OH⁻ + 2 H₂O", "free_energy_at_25_C_kJ_per_mol": {"ωB97M-V": 35.2, "PBE0-D3(BJ)": 38.0, "r²SCAN-D4": 33.4, "LC-ωPBE-D3(BJ)": 38.2, "CCSD(T)": 37.0, "ωB97M-V in C-PCM": 40.5}, "energy_without_thermal_terms_by_ωB97M-V_kJ_per_mol": -19.0, "centre": "Si2", "centre's_charge": 1.15, "centre's_neighbours": [{"atoms": "Si2–Si5", "group": "SiH₃, which leaves", "length_ang": 2.359, "bond_order": 0.94, "charge": 0.35}, {"atoms": "Si2–F1", "group": "F", "length_ang": 1.631, "bond_order": 0.62, "charge": -0.57, "hydrogen_bonds_accepted": 0, "angle_from_the_leaving_atom": 110}, {"atoms": "Si2–F3", "group": "F", "length_ang": 1.633, "bond_order": 0.62, "charge": -0.59, "hydrogen_bonds_accepted": 0, "angle_from_the_leaving_atom": 107}, {"atoms": "Si2–Si4", "group": "SiH₃", "length_ang": 2.358, "bond_order": 0.94, "charge": 0.35, "angle_from_the_leaving_atom": 121}]}, {"point": "held point 1", "what": "No lower saddle was found for this part, in which Si2–O6 forms. In its place this is the structure relaxed with Si2–O6 held apart, from which DFT falls to the bonded side when it's let go.", "force_left_on_that_bond_eV_per_ang": 0.07, "free_energy_at_25_C_kJ_per_mol": {"ωB97M-V": 34.2, "PBE0-D3(BJ)": 36.0, "r²SCAN-D4": 32.9, "LC-ωPBE-D3(BJ)": 36.6, "CCSD(T)": 36.3, "ωB97M-V in C-PCM": 38.6}, "energy_without_thermal_terms_by_ωB97M-V_kJ_per_mol": -21.7, "note": "By ωB97M-V, with the thermal terms, it lies under a neighbouring minimum, and so is no barrier from that side.", "centre": "Si2", "centre's_charge": 1.16, "centre's_neighbours": [{"atoms": "Si2–Si5", "group": "SiH₃, which leaves", "length_ang": 2.361, "bond_order": 0.94, "charge": 0.35}, {"atoms": "Si2–F1", "group": "F", "length_ang": 1.634, "bond_order": 0.61, "charge": -0.58, "hydrogen_bonds_accepted": 0, "angle_from_the_leaving_atom": 108}, {"atoms": "Si2–F3", "group": "F", "length_ang": 1.632, "bond_order": 0.62, "charge": -0.59, "hydrogen_bonds_accepted": 0, "angle_from_the_leaving_atom": 107}, {"atoms": "Si2–Si4", "group": "SiH₃", "length_ang": 2.358, "bond_order": 0.94, "charge": 0.35, "angle_from_the_leaving_atom": 123}, {"atoms": "Si2–O6", "group": "OH", "length_ang": 3.768, "bond_order": 0, "charge": -1.02, "hydrogen_bonds_accepted": 2, "angle_from_the_leaving_atom": 66}]}, {"point": "intermediate 1", "what": "an adduct", "molecules": "Si₃H₇OF₂⁻ + 2 H₂O", "free_energy_at_25_C_kJ_per_mol": {"ωB97M-V": -69.4, "PBE0-D3(BJ)": -59.9, "r²SCAN-D4": -63.6, "LC-ωPBE-D3(BJ)": -64.2, "CCSD(T)": -62.2, "ωB97M-V in C-PCM": -77.8}, "energy_without_thermal_terms_by_ωB97M-V_kJ_per_mol": -136.7, "centre": "Si2", "centre's_charge": 1.19, "centre's_neighbours": [{"atoms": "Si2–Si5", "group": "SiH₃, which leaves", "length_ang": 2.357, "bond_order": 0.91, "charge": 0.31}, {"atoms": "Si2–F1", "group": "F", "length_ang": 1.767, "bond_order": 0.44, "charge": -0.67, "hydrogen_bonds_accepted": 0, "angle_from_the_leaving_atom": 93}, {"atoms": "Si2–F3", "group": "F", "length_ang": 1.792, "bond_order": 0.4, "charge": -0.64, "hydrogen_bonds_accepted": 1, "angle_from_the_leaving_atom": 87}, {"atoms": "Si2–Si4", "group": "SiH₃", "length_ang": 2.358, "bond_order": 0.91, "charge": 0.29, "angle_from_the_leaving_atom": 123}, {"atoms": "Si2–O8", "group": "OH", "length_ang": 1.7, "bond_order": 0.68, "charge": -0.88, "hydrogen_bonds_accepted": 1, "angle_from_the_leaving_atom": 119}]}, {"point": "saddle 1", "what": "Between the two ends of its descents, Si2–Si5 breaks.", "unstable_mode_per_cm": "54i", "that_mode_mostly_changes": ["Si2–Si5"], "free_energy_at_25_C_kJ_per_mol": {"ωB97M-V": -29.2, "PBE0-D3(BJ)": -20.2, "r²SCAN-D4": -23.1, "LC-ωPBE-D3(BJ)": -9.7, "CCSD(T)": -21.4, "ωB97M-V in C-PCM": -38.5}, "energy_without_thermal_terms_by_ωB97M-V_kJ_per_mol": -88.1, "centre": "Si2", "centre's_charge": 1.58, "centre's_neighbours": [{"atoms": "Si2–Si5", "group": "SiH₃, which leaves", "length_ang": 3.347, "bond_order": 0.15, "charge": -0.27}, {"atoms": "Si2–F1", "group": "F", "length_ang": 1.632, "bond_order": 0.59, "charge": -0.6, "hydrogen_bonds_accepted": 0, "angle_from_the_leaving_atom": 177}, {"atoms": "Si2–F3", "group": "F", "length_ang": 1.62, "bond_order": 0.61, "charge": -0.58, "hydrogen_bonds_accepted": 0, "angle_from_the_leaving_atom": 77}, {"atoms": "Si2–Si4", "group": "SiH₃", "length_ang": 2.327, "bond_order": 0.93, "charge": 0.32, "angle_from_the_leaving_atom": 76}, {"atoms": "Si2–O6", "group": "OH", "length_ang": 1.643, "bond_order": 0.75, "charge": -0.89, "hydrogen_bonds_accepted": 1, "angle_from_the_leaving_atom": 81}]}, {"point": "intermediate 2", "what": "an intermediate with the bond broken and a new group on the centre", "molecules": "Si₂H₄OF₂ + SiH₃⁻ + 2 H₂O", "free_energy_at_25_C_kJ_per_mol": {"ωB97M-V": -38.8, "PBE0-D3(BJ)": -31.3, "r²SCAN-D4": -38.6, "LC-ωPBE-D3(BJ)": -20.6, "CCSD(T)": -33.7, "ωB97M-V in C-PCM": -50.2}, "energy_without_thermal_terms_by_ωB97M-V_kJ_per_mol": -91.5, "centre": "Si2", "centre's_charge": 1.63, "centre's_neighbours": [{"atoms": "Si2–Si5", "group": "SiH₃, which leaves", "length_ang": 4.102, "bond_order": 0, "charge": -0.23}, {"atoms": "Si2–F1", "group": "F", "length_ang": 1.619, "bond_order": 0.62, "charge": -0.59, "hydrogen_bonds_accepted": 0, "angle_from_the_leaving_atom": 133}, {"atoms": "Si2–F3", "group": "F", "length_ang": 1.619, "bond_order": 0.62, "charge": -0.59, "hydrogen_bonds_accepted": 0, "angle_from_the_leaving_atom": 121}, {"atoms": "Si2–Si4", "group": "SiH₃", "length_ang": 2.335, "bond_order": 0.92, "charge": 0.31, "angle_from_the_leaving_atom": 71}, {"atoms": "Si2–O6", "group": "OH", "length_ang": 1.616, "bond_order": 0.82, "charge": -0.92, "hydrogen_bonds_accepted": 1, "angle_from_the_leaving_atom": 46}]}, {"point": "saddle 2", "what": "Between the two ends of its descents, H15 moves from O6 to Si5.", "unstable_mode_per_cm": "727i", "that_mode_mostly_changes": ["Si5–H15", "O6–H15"], "free_energy_at_25_C_kJ_per_mol": {"ωB97M-V": -37.4, "PBE0-D3(BJ)": -30.0, "r²SCAN-D4": -39.3, "LC-ωPBE-D3(BJ)": -20.7, "CCSD(T)": -31.0, "ωB97M-V in C-PCM": -45.0}, "energy_without_thermal_terms_by_ωB97M-V_kJ_per_mol": -82.4, "centre": "Si2", "centre's_charge": 1.62, "centre's_neighbours": [{"atoms": "Si2–Si5", "group": "SiH₃, which leaves", "length_ang": 4.044, "bond_order": 0, "charge": -0.11}, {"atoms": "Si2–F1", "group": "F", "length_ang": 1.63, "bond_order": 0.6, "charge": -0.59, "hydrogen_bonds_accepted": 0, "angle_from_the_leaving_atom": 123}, {"atoms": "Si2–F3", "group": "F", "length_ang": 1.626, "bond_order": 0.61, "charge": -0.59, "hydrogen_bonds_accepted": 0, "angle_from_the_leaving_atom": 134}, {"atoms": "Si2–Si4", "group": "SiH₃", "length_ang": 2.338, "bond_order": 0.91, "charge": 0.28, "angle_from_the_leaving_atom": 73}, {"atoms": "Si2–O6", "group": "OH", "length_ang": 1.597, "bond_order": 0.9, "charge": -0.99, "hydrogen_bonds_accepted": 0, "angle_from_the_leaving_atom": 44}], "other_changing_bonds": [{"atoms": "Si5–H15", "length_ang": 1.944, "bond_order": 0.43}, {"atoms": "O6–H15", "length_ang": 1.148, "bond_order": 0.47}]}, {"point": "the products' complex", "molecules": "Si₂H₅O₂F₂⁻ + SiH₄ + H₂O", "free_energy_at_25_C_kJ_per_mol": {"ωB97M-V": -183.8, "PBE0-D3(BJ)": -152.6, "r²SCAN-D4": -169.7, "LC-ωPBE-D3(BJ)": -168.3, "CCSD(T)": -175.1, "ωB97M-V in C-PCM": -191.9}, "energy_without_thermal_terms_by_ωB97M-V_kJ_per_mol": -243.8, "centre": "Si2", "centre's_charge": 1.61, "centre's_neighbours": [{"atoms": "Si2–Si5", "group": "SiH₄, which leaves", "length_ang": 4.287, "bond_order": 0, "charge": 0.58}, {"atoms": "Si2–F1", "group": "F", "length_ang": 1.774, "bond_order": 0.44, "charge": -0.67, "hydrogen_bonds_accepted": 0}, {"atoms": "Si2–F3", "group": "F", "length_ang": 1.716, "bond_order": 0.47, "charge": -0.65, "hydrogen_bonds_accepted": 0}, {"atoms": "Si2–Si4", "group": "SiH₃", "length_ang": 2.351, "bond_order": 0.86, "charge": 0.24}, {"atoms": "Si2–O6", "group": "OH", "length_ang": 1.684, "bond_order": 0.7, "charge": -0.93, "hydrogen_bonds_accepted": 0}, {"atoms": "Si2–O7", "group": "OH", "length_ang": 1.693, "bond_order": 0.67, "charge": -0.88, "hydrogen_bonds_accepted": 1}]}], "barrier": {"at_25_C_kJ_per_mol": {"ωB97M-V": 40.2, "PBE0-D3(BJ)": 39.7, "r²SCAN-D4": 40.6, "LC-ωPBE-D3(BJ)": 54.5, "CCSD(T)": 40.7, "ωB97M-V in C-PCM": 40.5}, "range_over_the_methods_kJ_per_mol": 14.8, "that_range_as_percent_of_ωB97M-V's_barrier": 37, "by_ωB97M-V_it_runs": "from intermediate 1 to saddle 1", "its_parts_by_ωB97M-V_kJ_per_mol": {"energy_in_a_vacuum": 43.4, "the_continuum": 5.1, "zero_point_energy": -6.5, "thermal_enthalpy": 0.4, "minus_T_times_entropy": -2.2}, "the_same_rise_by_the_structures'_B3LYP-D4_kJ_per_mol": 53.3}, "rates": [{"celsius": 25, "barrier_by_ωB97M-V_kJ_per_mol": 40.2, "log10_of_the_rate_per_second_with_1_mol_per_L_of_etchant": {"ωB97M-V": 5.7, "PBE0-D3(BJ)": 5.8, "r²SCAN-D4": 5.7, "LC-ωPBE-D3(BJ)": 3.2, "CCSD(T)": 5.7, "ωB97M-V in C-PCM": 5.7}}, {"celsius": 80, "barrier_by_ωB97M-V_kJ_per_mol": 43.9, "log10_of_the_rate_per_second_with_1_mol_per_L_of_etchant": {"ωB97M-V": 6.4, "PBE0-D3(BJ)": 6.0, "r²SCAN-D4": 6.6, "LC-ωPBE-D3(BJ)": 4.9, "CCSD(T)": 6.1, "ωB97M-V in C-PCM": 5.6}}], "another_path": {"mechanism": "associative: the centre takes a new group, and the bond breaks afterwards", "points": ["the reactants' complex", "held point 1", "intermediate 1", {"point": "saddle 3", "what": "Between the two ends of its descents, Si2–Si5 breaks and H18 moves from O6 to Si5.", "unstable_mode_per_cm": "87i", "that_mode_mostly_changes": ["Si2–Si5", "Si5–H18"], "free_energy_at_25_C_kJ_per_mol": {"ωB97M-V": -28.4, "PBE0-D3(BJ)": -18.0, "r²SCAN-D4": -21.2, "LC-ωPBE-D3(BJ)": -7.3, "CCSD(T)": -22.2, "ωB97M-V in C-PCM": -39.7}, "energy_without_thermal_terms_by_ωB97M-V_kJ_per_mol": -85.6, "centre": "Si2", "centre's_charge": 1.58, "centre's_neighbours": [{"atoms": "Si2–Si5", "group": "SiH₃, which leaves", "length_ang": 3.419, "bond_order": 0.14, "charge": -0.27}, {"atoms": "Si2–F1", "group": "F", "length_ang": 1.632, "bond_order": 0.59, "charge": -0.59, "hydrogen_bonds_accepted": 0, "angle_from_the_leaving_atom": 174}, {"atoms": "Si2–F3", "group": "F", "length_ang": 1.618, "bond_order": 0.62, "charge": -0.58, "hydrogen_bonds_accepted": 0, "angle_from_the_leaving_atom": 83}, {"atoms": "Si2–Si4", "group": "SiH₃", "length_ang": 2.325, "bond_order": 0.93, "charge": 0.31, "angle_from_the_leaving_atom": 74}, {"atoms": "Si2–O6", "group": "OH", "length_ang": 1.645, "bond_order": 0.74, "charge": -0.89, "hydrogen_bonds_accepted": 1, "angle_from_the_leaving_atom": 73}], "other_changing_bonds": [{"atoms": "Si5–H18", "length_ang": 2.499, "bond_order": 0.09}]}, "the products' complex"], "barrier_at_25_C_kJ_per_mol": {"ωB97M-V": 41.0, "PBE0-D3(BJ)": 41.9, "r²SCAN-D4": 42.4, "LC-ωPBE-D3(BJ)": 56.9, "CCSD(T)": 39.9, "ωB97M-V in C-PCM": 40.5}}, "net_reaction": {"about": "That bond's reaction with the neutral reagent, between separate molecules in the continuum with no explicit water, each at 1 mol/L but for water, which is pure. Against eight measured equilibria, ωB97M-V's net reactions are 28 kJ/mol (109%) too favourable for the four in which HF replaces a borate's OH, and 6 (47%) off on average for the rest.", "smiles": "F[Si](F)([SiH3])[SiH3] + O >> O[Si](F)(F)[SiH3] + [SiH4]", "free_energy_at_25_C_kJ_per_mol": {"ωB97M-V": -133.8, "PBE0-D3(BJ)": -112.8, "r²SCAN-D4": -127.5, "LC-ωPBE-D3(BJ)": -120.1, "CCSD(T)": -129.5, "ωB97M-V in C-PCM": -138.4}, "energy_without_thermal_terms_by_ωB97M-V_kJ_per_mol": -118.2}, "starts_in_the_search": 7864, "series": ["Si–SiH₃, with F or SiH₃ on the centre, in which what changes is the number of SiH₃ groups on the centre", "Si(SiH₃)–SiH₃, with H or F on the centre, in which what changes is the number of F groups on the centre", "Si(SiH₃)–SiH₃, with OH or F on the centre, in which what changes is the number of F groups on the centre", "MF₂ with two M′H₃ groups, one of which leaves, in which what changes is the elements M and M′", "Si(SiH₃)F₂–SiH₃ with each etchant"], "structures_ang": {"the separate cluster": ["F 0.910 0.989 1.767", "Si 0.670 0.075 0.439", "F 2.112 -0.649 0.212", "Si 0.292 1.518 -1.384", "Si -0.909 -1.588 0.980", "H 1.452 2.432 -1.536", "H -0.944 2.298 -1.127", "H 0.124 0.700 -2.611", "H -2.196 -0.929 1.316", "H -0.420 -2.374 2.141", "H -1.090 -2.474 -0.197"], "the reactants' complex": ["F 0.019 1.697 0.193", "Si 1.270 0.792 -0.333", "F 2.426 1.914 -0.598", "Si 0.750 -0.132 -2.438", "Si 2.047 -0.583 1.419", "O -1.833 -1.212 0.436", "O -1.310 0.163 2.562", "O -2.601 0.707 -1.119", "H 0.105 0.901 -3.286", "H -0.132 -1.312 -2.290", "H 2.037 -0.549 -3.054", "H 2.084 0.191 2.685", "H 3.424 -1.005 1.055", "H 1.187 -1.780 1.561", "H -2.576 -1.805 0.617", "H -1.525 -0.392 1.725", "H -1.015 1.017 2.216", "H -2.046 1.452 -0.847", "H -2.311 -0.063 -0.504"], "held point 1": ["F -1.402 0.293 1.995", "Si 0.064 0.820 1.502", "F 0.550 1.740 2.760", "Si -0.265 2.293 -0.311", "Si 1.526 -1.031 1.393", "O -0.630 -1.544 -1.349", "O 1.211 -0.280 -2.638", "O -2.934 -0.997 -0.320", "H -1.129 1.673 -1.340", "H 1.057 2.642 -0.888", "H -0.913 3.521 0.220", "H 2.347 -0.945 0.162", "H 2.421 -0.975 2.579", "H 0.755 -2.296 1.418", "H -0.262 -2.332 -0.926", "H 1.862 0.010 -1.983", "H 0.499 -0.788 -2.098", "H -2.747 -0.585 0.535", "H -2.010 -1.218 -0.708"], "intermediate 1": ["F 0.806 -0.259 2.422", "Si -0.125 0.035 0.950", "F -1.085 0.309 -0.539", "Si 1.810 0.974 -0.017", "Si -1.741 1.322 2.085", "O 0.553 -2.657 -1.706", "O -0.424 -0.362 -3.071", "O -0.387 -1.632 0.744", "H 2.232 2.192 0.737", "H 2.958 0.022 0.058", "H 1.679 1.382 -1.445", "H -3.117 0.792 1.850", "H -1.556 1.408 3.562", "H -1.744 2.725 1.574", "H 0.282 -1.927 -2.302", "H -0.677 -0.038 -2.177", "H 0.293 0.227 -3.351", "H 0.014 -2.155 1.455", "H 0.228 -2.358 -0.829"], "saddle 1": ["F -2.459 -2.022 0.903", "Si -1.694 -0.687 0.358", "F -2.963 0.279 0.073", "Si -0.535 -1.311 -1.561", "Si -0.285 2.154 -0.712", "O -0.918 -0.235 1.734", "O 2.447 0.420 0.572", "O 1.589 -1.694 2.205", "H -0.878 -0.405 -2.682", "H -0.908 -2.702 -1.954", "H 0.919 -1.281 -1.284", "H -0.570 3.384 0.141", "H 0.862 2.726 -1.534", "H -1.393 2.334 -1.734", "H -0.378 0.566 1.592", "H 2.941 0.147 -0.217", "H 1.588 0.749 0.218", "H 0.657 -1.419 2.260", "H 1.978 -1.002 1.623"], "intermediate 2": ["F 2.282 -0.576 1.737", "Si 1.336 0.652 1.269", "F 1.650 1.771 2.397", "Si 1.968 1.442 -0.836", "Si -1.984 0.899 -1.127", "O -0.200 0.173 1.416", "O -0.135 -2.235 -1.031", "O -0.508 -2.596 1.756", "H 1.118 2.606 -1.183", "H 1.792 0.362 -1.835", "H 3.393 1.858 -0.789", "H -1.594 0.702 -2.584", "H -2.187 2.405 -1.153", "H -3.437 0.465 -1.220", "H -0.481 -1.615 1.791", "H -0.516 -1.337 -1.065", "H -0.258 -2.490 -0.091", "H -0.818 0.346 0.570", "H -1.422 -2.830 1.979"], "saddle 2": ["F -2.000 1.506 1.004", "Si -1.471 1.313 -0.525", "F -2.296 2.489 -1.287", "Si 0.813 1.793 -0.654", "Si 0.397 -2.050 -1.775", "O -1.913 -0.114 -1.089", "O 0.297 1.112 2.934", "O 0.006 -1.437 1.851", "H 1.122 3.057 0.063", "H 1.170 1.948 -2.088", "H 1.600 0.680 -0.075", "H 0.159 -3.435 -2.338", "H 1.516 -1.578 -2.680", "H 1.222 -2.422 -0.550", "H -1.081 -0.850 -1.377", "H -0.511 1.552 2.630", "H 0.236 0.213 2.539", "H 0.342 -2.133 2.437", "H 0.394 -1.644 0.981"], "the products' complex": ["F 2.563 0.290 -1.505", "Si 1.457 0.260 -0.118", "F 0.377 0.196 1.213", "Si 0.464 2.189 -1.024", "Si -2.770 -0.021 0.536", "O 2.757 0.388 0.944", "O 0.951 -1.290 -0.571", "O 0.056 -3.245 1.124", "H -0.167 1.900 -2.345", "H -0.588 2.828 -0.183", "H 1.490 3.243 -1.285", "H -2.529 1.126 1.441", "H -4.226 -0.101 0.246", "H -2.042 0.164 -0.740", "H 0.363 -2.522 0.525", "H 3.607 0.453 0.487", "H 1.402 -1.625 -1.360", "H -2.350 -1.285 1.187", "H -0.815 -2.948 1.429"], "saddle 3": ["F -1.870 1.408 -0.952", "Si -1.257 0.425 0.197", "F -2.532 0.277 1.182", "Si -0.642 -1.576 -0.814", "Si 0.318 -1.403 2.619", "O -0.106 1.400 0.851", "O 1.800 2.256 -1.057", "O 0.236 1.375 -3.202", "H -1.275 -1.697 -2.159", "H 0.831 -1.580 -0.976", "H -1.078 -2.724 0.015", "H 0.963 -1.102 3.969", "H 1.191 -2.591 2.237", "H -0.883 -2.184 3.137", "H -0.659 1.481 -2.845", "H 2.582 1.695 -0.940", "H 1.202 2.005 -0.320", "H 0.359 0.847 1.532", "H 0.821 1.689 -2.475"]}, "run_times": ["search by a learned potential (OrbMol-v2) plus a model of solvation, 3 runs (8 to 19 atoms): 17 to 1,174 s each on 16 vCPUs (AMD EPYC).", "convergence of saddles, with the descents to their ends, by B3LYP-D4 in C-PCM water, in PySCF, 4 runs (19 atoms): 309 to 569 s each on 8 vCPUs (AMD EPYC, Intel Xeon).", "relaxation of the lowest candidates by B3LYP-D4 in C-PCM water, in PySCF, 4 runs (19 atoms): 204 to 405 s each on 8 vCPUs (AMD EPYC, Intel Xeon).", "vibrations by B3LYP-D4 in C-PCM water, in PySCF, 8 runs (19 atoms): 233 to 335 s each on 16 vCPUs (AMD EPYC, Intel Xeon).", "relaxation of the lowest candidates by B3LYP-D4 in C-PCM water, in PySCF, 5 runs (3 to 11 atoms): 15 to 61 s each on 4 vCPUs (AMD EPYC).", "vibrations by B3LYP-D4 in C-PCM water, in PySCF, 5 runs (3 to 11 atoms): 7 to 132 s each on 4 vCPUs (AMD EPYC).", "search by a learned potential (OrbMol-v2) plus a model of solvation, 3 runs (3 to 9 atoms): 10 to 184 s each on 4 vCPUs (AMD EPYC).", "def2-TZVPD single points in PySCF, in four functionals in SMD water, and in ωB97M-V also in C-PCM and a vacuum, 13 runs (3 to 19 atoms): 18 to 423 s each on 4 vCPUs (AMD EPYC, Intel Xeon)."]}